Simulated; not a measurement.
{"formula": "Rb3LaF7", "space_group": "Cm", "property": "magnetic ground state among collinear orders", "method": {"name": "r²SCAN", "program": "dft", "known_error": "On oxides and halides that come out as metals without a U in our tests, it told rightly whether a magnet has a net moment or is an antiferromagnet in 25 of 44, and gave moments to 32 of 38 that have no magnetic order. Its competing phases and elements may have used any of our builds. Put on one zero, their energies agreed within 0.13 meV per atom in nine of ten, but about one magnetic run in fifty ended in another state."}, "notes": ["The moments are spins alone, and a site's is that within a sphere whose radius is about 0.4 of its atom's shortest bond.", "A label such as F4 counts that element's sites, in the structure's order.", "r²SCAN can give a metal moments that are too large, or that the real one lacks, and can choose the wrong order."], "caution": "Some of these results are doubtful; see the notes after them.", "structure": {"cell": {"a": 9.727, "b": 9.258, "c": 7.105, "beta": 132.25}, "sites": [["Rb", "2a", 0, 0, 0], ["Rb", "4b", 0.0108, 0.2708, 0.5629], ["La", "2a", 0.5601, 0, 0.1164], ["F", "2a", 0.3738, 0, 0.212], ["F", "2a", 0.6757, 0, 0.9174], ["F", "2a", 0.8637, 0, 0.503], ["F", "4b", 0.1219, 0.2544, 0.2813], ["F", "4b", 0.3787, 0.1962, 0.8167]], "relaxed_in": "r²SCAN", "starting_structure": "a calculated one from the Alexandria database"}, "values": {"magnetic_order": "ferromagnetic", "kind_of_order_is_decided_in_this_method": false, "net_moment_μB_per_formula_unit": 1.0, "magnetisation_T": 0.049, "site_moments_μB": {"F4": 0.27, "F5": 0.24}, "spin_polarisation_at_fermi_level_percent": -100, "whole_band_gap_of_the_insulating_spin_eV": 7.01, "list_of_orders": [{"order": "parallel spins", "energy_meV_per_magnetic_atom": 0}, {"order": "spins opposed in none of the F4–F5 pairs at 2.87 Å, none of the F5–F5 pairs at 3.63 Å and all of the F4–F4 pairs at 4.86 Å", "energy_meV_per_magnetic_atom": 0.0}, {"order": "spins opposed in none of the F4–F5 pairs at 2.87 Å, all of the F5–F5 pairs at 3.63 Å and none of the F4–F4 pairs at 4.86 Å", "energy_meV_per_magnetic_atom": 0.4}]}, "ground_state": {"method": "r²SCAN", "program": "dft", "energy_above_hull_meV_per_atom": 88}, "notes_on_the_results": {"notes": ["By their coarse meshes of k-points, the list's energies can be several meV off.", "The polarisation is averaged over about 0.1 eV, and is negative since it favours the minority spin.", "The magnetic order is undecided, since the lowest states are too close to rank with confidence. One of them has opposed spins and no net moment, and the values are for another.", "This is the lowest state found from 20 collinear starts. The list's distances and energies, per magnetic atom, are from rougher runs with fewer k-points, on the structure relaxed from parallel spins. With the full k-points, and relaxed only where that promised a gain, the best other state lies 0.2 meV per magnetic atom higher. The list leaves out further states, from +0.6 up. The atoms that count as magnetic here are 4/7 of the F.", "The ground state's Fermi level lies about 0.2 eV below a gap of about 6.3 eV, with 1 hole between them for every 11 atoms. It is a half-metal, with its gap in the majority spin. The crystal's carriers and moments are those of holes in its anions' p bands. A functional without exact exchange spreads such holes too far, and so can a hybrid on the same symmetric structure. A real crystal would probably trap them, on single anions or in bonds between two, and not be a magnetic metal."]}}